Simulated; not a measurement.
{"formula": "RbAsO2", "space_group": "Pbcm", "property": "elastic stiffness", "method": {"name": "r²SCAN, from the stresses under strains of about 1% with the atoms relaxed, at 0 K", "program": "dft", "known_error": "In our tests of r²SCAN on semiconductors and insulators without moments, the bulk modulus was typically 6% from the measured one (167 crystals), and the shear modulus 4%, mostly too high (57)."}, "notes": ["The constants are the independent ones, in Voigt's notation, with x along a and y in the plane of a and b.", "The first three moduli are a polycrystal's, as Hill's means of Reuss's and Voigt's bounds, and they give the sound speeds and the Debye temperature. The hydrostatic bulk modulus is a single crystal's, in the limit of zero pressure. The minimum conductivity is Cahill's estimate of what vibrations alone would carry in the same solid fully disordered, at high temperature, and isn't the crystal's.", "An elastically stable crystal can still have unstable vibrations.", "The remaining notes are on the crystal's structure and ground state.", "The gap in r²SCAN is typically 20 to 30% too narrow, by our tests."], "caution": "Some of these results are doubtful; see the notes after them.", "structure": {"cell": {"a": 7.433, "b": 7.807, "c": 5.486}, "sites": [["Rb", "4d", 0.139, 0.1011, 0.25], ["As", "4d", 0.3494, 0.6357, 0.25], ["O", "4c", 0.7688, 0.25, 0], ["O", "4d", 0.2236, 0.4558, 0.25]], "relaxed_in": "r²SCAN", "starting_structure": "a measured one from the Crystallography Open Database"}, "values": {"bulk_modulus_GPa": 21.4, "shear_modulus_GPa": 12.3, "young_modulus_GPa": 30.9, "poisson_ratio": 0.26, "elastically_stable": true, "elastic_constants_GPa": {"C11": 27.2, "C12": 6.9, "C13": 1.4, "C22": 43.5, "C23": 16.7, "C33": 100, "C44": 26.6, "C55": 4.7, "C66": 3.7}, "density_g_per_cm3": 4.01, "hydrostatic_bulk_modulus_GPa": 18.3, "bulk_modulus_bounds_GPa": [18.3, 24.5], "shear_modulus_bounds_GPa": [7.8, 16.7], "universal_anisotropy_index": 6.0, "bulk_over_shear_modulus": 1.74, "young_moduli_along_x_y_z_GPa": [26.1, 39.1, 93.5], "linear_compressibilities_along_x_y_z_per_TPa": [32.6, 15.1, 7.02], "longitudinal_sound_speed_km_per_s": 3.07, "transverse_sound_speed_km_per_s": 1.75, "mean_sound_speed_km_per_s": 1.94, "debye_temperature_K": 214, "minimum_lattice_thermal_conductivity_W_per_m_K": 0.5}, "ground_state": {"method": "r²SCAN", "program": "dft", "energy_above_hull_meV_per_atom": 0, "magnetic_order": "none"}, "notes_on_the_results": {"notes": ["The crystal is so anisotropic that its polycrystal's shear modulus, and what follows from that, is only a rough guide."]}, "run_times": {"this_property": ["r²SCAN relaxation in a fixed cell for the elastic constants, 7 runs (16 atoms, 72 k-points): from 7 s (1 step) to 30 s (7 steps) on 16 vCPUs (AMD EPYC), summing to 2.2 min."]}}